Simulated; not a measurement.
{"conductor": "CuAl2 (θ phase)", "boundary": "(211) twin boundary", "disorientation_deg": 68, "guest": "Mg in place of Cu", "series": ["The resistance that guests add to the (211) twin boundary of CuAl2 (θ phase)", "The resistance that Mg adds to conductors' grain boundaries"], "method": "Landauer transmission at zero bias between two semi-infinite perfect crystals, from plane-wave PAW DFT in our DFT code, in r²SCAN, PBEsol and LAK (the meta-GGA of Lebeda, Aschebrock and Kümmel), all on one structure. The junction's potential comes from a slab of 120 atoms, with about 15 Å or more of each crystal, k-points that span 38 Å or more, a Gaussian smearing of 0.1 eV and no search for lower electronic states. Each crystal's potential comes from a bulk run of its own. The plane waves fade out smoothly around 450 eV in r²SCAN, 360 eV in PBEsol and 570 eV in LAK. The conductance per area, G, is averaged over the electrons' energies at 300 K, with the atoms at rest, and is summed over 1,206 inequivalent k-points in r²SCAN, which the program refined. With G₁ and G₂ the perfect crystals' ballistic conductances, the specific resistance is 1/G − (1/G₁ + 1/G₂)/2, a formula that takes the arriving electrons' directions to be randomised. 1 fΩ m² is 10⁻¹⁵ Ω m². Those sizes and methods are of the cell with 2.71 guests per nm². The clean boundary has the same cutoffs, in its own repeat.", "structure_found_by": "The clean boundary is flat, ordered and at 0 K. 873 trials on interatomic potentials, ranked by the learned potential PET-MAD, proposed its forms, at the crystal's own composition. r²SCAN relaxed the best in a periodic bicrystal, whose boundaries are about 14 Å apart, and this is the lowest that ended soundly, or the simplest that ties with it. It was then set between two perfect crystals at r²SCAN's lattice, which were held at the offset of that bicrystal's grains, and r²SCAN relaxed the 19 Å between them again, in a slab with about 7 Å or more of each. At 1.36 guests per nm², a learned potential proposed the guest's sites, r²SCAN relaxed 7 of them, and the lowest sound one was taken. Each denser cell starts from that site in a smaller repeat, with no new search, so it needn't be the lowest form at its coverage, and whether it would form wasn't calculated. Every cell was relaxed as a bicrystal with guests at one of its two boundaries, whose grains could part and slide, and then between perfect crystals as the clean one was. The guests are an ordered array, and not a random one. The dilute guest had no moment over 0.1 μB, so no cell has spin.", "tests": "On 15 ordered grain boundaries in 11 conductors, 25 Å of each crystal in the slab changed the resistance by at most 0.5%. Relaxing a region about 10 Å thicker around each of those boundaries changed its resistance by at most 2%. As a second code, SIESTA with TBtrans repeated 200 of our smaller ordered boundaries in PBEsol, on the same structures and by the same formula. Of those, 95 had a guest, and 183 were drawn at random. It gave no result on 2 more. Our DFT code's whole resistance differed from SIESTA's by a median 1.3%, and by at most 20%. In seven null tests, in which the guest was the host's own atom in a shaken supercell, the resistance came within 1.5% of the clean boundary's, and our margin for a real change is twice that. Without the refined run, what the guests add in the main method moved by a median 0.2% of the clean boundary's resistance, and by at most 3%, in 51 cells of 19 cases. A null test at copper's coherent twin was then 3.6% off, so without that run the margin is 7% at a boundary that reflects under a tenth.", "lab_check": "We found no usable measurement of what a known amount of an impurity adds to a boundary's resistance. On elemental metals' clean boundaries this method missed its lab check, as in earlier studies, since real polycrystals resisted up to several times as much.", "doubts": ["Some of these results are doubtful; see the notes after them."], "the_dilute_site": {"about": "In r²SCAN, PBEsol and RPBE, on r²SCAN's structures, scaled to each method's lattice, at a fixed length and at 0 K. A negative energy favours the boundary over the guest's lowest such site in the bulk. In 20 tests, twice the area moved such an energy by about 0.04 eV on average (3 to 6% of the mean size), and by 0.2 eV at most. The lab check above isn't of these energies.", "sort": "in place of Cu", "distance_from_the_boundary's_plane_A": 0.57, "segregation_energy_eV": {"r²SCAN": -0.71, "PBEsol": -0.66, "RPBE": -0.59}}, "by_coverage": [{"guests_per_nm2": 1.36, "guests'_spacing_along_their_rows_and_between_those_A": [8.4, 8.8], "doubts": ["Some of these results are doubtful; see the notes after them."], "results": {"r²SCAN": {"specific_resistance_fOhm_m2": 0.935, "conductance_per_fOhm_m2": 0.5033, "perfect_crystal's_ballistic_conductance_per_fOhm_m2": 0.951, "percent_of_channels_reflected": 47.1, "program's_estimate_of_the_k_sum's_error_in_the_conductance_percent": 0.8}, "PBEsol": {"specific_resistance_fOhm_m2": 0.89, "conductance_per_fOhm_m2": 0.5252, "perfect_crystal's_ballistic_conductance_per_fOhm_m2": 0.986, "percent_of_channels_reflected": 46.7, "program's_estimate_of_the_k_sum's_error_in_the_conductance_percent": 0.8}, "LAK": {"specific_resistance_fOhm_m2": 0.969, "conductance_per_fOhm_m2": 0.4898, "perfect_crystal's_ballistic_conductance_per_fOhm_m2": 0.932, "percent_of_channels_reflected": 47.4, "program's_estimate_of_the_k_sum's_error_in_the_conductance_percent": 0.8}}, "clean_boundary's_specific_resistance_fOhm_m2": {"r²SCAN": 0.914, "PBEsol": 0.867, "LAK": 0.948}, "added_resistance_fOhm_m2": {"r²SCAN": 0.021, "PBEsol": 0.023, "LAK": 0.021}, "added_as_percent_of_the_clean": {"r²SCAN": 2, "PBEsol": 3, "LAK": 2}, "agreement": "The change is within our margin of 3% in every method.", "in_r²SCAN": {"guest's_neighbours_within_1.25_times_its_shortest_bonds_A": {"Cu": [2.43, 2.43, 2.48], "Al": [2.71, 2.76, 2.78, 2.81, 2.81, 2.82, 2.96, 2.98, 3.02]}, "widening_over_the_clean_boundary_A": 0.08, "grains'_slide_from_the_start_A": 0.07, "largest_change_in_a_distance_under_3.5_A_from_the_start_A": 0.04, "guest's_Bader_charge_e": 1.55}, "notes_on_the_results": {"doubts": ["In r²SCAN and PBEsol and LAK this cell or the clean one lacks the second, refined self-consistent run, so their difference is less sure."]}}, {"guests_per_nm2": 2.71, "guests'_spacing_along_their_rows_and_between_those_A": [4.9, 7.6], "doubts": ["Some of these results are doubtful; see the notes after them."], "results": {"r²SCAN": {"specific_resistance_fOhm_m2": 0.98, "conductance_per_fOhm_m2": 0.4921, "perfect_crystal's_ballistic_conductance_per_fOhm_m2": 0.95, "percent_of_channels_reflected": 48.2, "program's_estimate_of_the_k_sum's_error_in_the_conductance_percent": 0.7}, "PBEsol": {"specific_resistance_fOhm_m2": 0.929, "conductance_per_fOhm_m2": 0.5149, "perfect_crystal's_ballistic_conductance_per_fOhm_m2": 0.987, "percent_of_channels_reflected": 47.8, "program's_estimate_of_the_k_sum's_error_in_the_conductance_percent": 0.7}, "LAK": {"specific_resistance_fOhm_m2": 1.01, "conductance_per_fOhm_m2": 0.479, "perfect_crystal's_ballistic_conductance_per_fOhm_m2": 0.932, "percent_of_channels_reflected": 48.6, "program's_estimate_of_the_k_sum's_error_in_the_conductance_percent": 0.7}}, "clean_boundary's_specific_resistance_fOhm_m2": {"r²SCAN": 0.914, "PBEsol": 0.867, "LAK": 0.948}, "added_resistance_fOhm_m2": {"r²SCAN": 0.066, "PBEsol": 0.062, "LAK": 0.067}, "added_as_percent_of_the_clean": {"r²SCAN": 7, "PBEsol": 7, "LAK": 7}, "agreement": "All 3 methods with a value have it raise the resistance, by 7%.", "in_r²SCAN": {"guest's_neighbours_within_1.25_times_its_shortest_bonds_A": {"Cu": [2.44, 2.46, 2.52], "Al": [2.73, 2.75, 2.75, 2.79, 2.82, 2.87, 2.95, 2.97]}, "widening_over_the_clean_boundary_A": 0.23, "grains'_slide_from_the_start_A": 0.2, "largest_change_in_a_distance_under_3.5_A_from_the_start_A": 0.39, "guest's_Bader_charge_e": 1.55}, "notes_on_the_results": {"doubts": ["In r²SCAN and PBEsol and LAK this cell or the clean one lacks the second, refined self-consistent run, so their difference is less sure."]}}], "the_boundary": {"about": "In r²SCAN, for the clean boundary in the periodic bicrystal. A bond joins unlike atoms within 3.2 Å. An atom is disturbed if its neighbours lie, as a root mean square, over a tenth of the shortest bond from their places in either grain.", "lattice_constants_A": [6.001, 6.001, 4.8], "energy_J_m2": 0.283, "excess_volume_A3_per_A2": 0.0, "repeat's_area_A2": 36.9, "the_boundary's_plane_is": "no mirror or glide plane", "disturbed_atoms_per_nm2": 35.2, "net_bonds_missing_per_nm2": 2.7, "shortest_distances_A": {"bicrystal": {"Al–Al": 2.63, "Al–Cu": 2.45, "Cu–Cu": 2.38}, "bulk": {"Al–Al": 2.7, "Al–Cu": 2.56, "Cu–Cu": 2.4}}}, "structure_at_2.71_guests_per_nm2": {"guest's_place_among_the_atoms_between_counted_from_0": 24, "repeat_in_the_plane_A": [[7.6847, 0.0, 0.0], [0.8445, 4.8015, 0.0]], "lower_crystal": {"fills_the_heights_below_A": 4.834, "vectors_A": [[0.8445, 4.8015, 0.0], [-7.6847, 0.0, 0.0], [-3.8423, -1.8753, 2.3425]], "atoms_A": [["Cu", 8.475, 4.685, 6.591], ["Cu", 6.976, 6.148, 7.763], ["Al", 12.315, 5.285, 8.296], ["Al", 6.98, 3.673, 8.4], ["Al", 9.971, 3.141, 7.975], ["Al", 9.323, 5.817, 8.721]]}, "atoms_between_A": [["Cu", 2.295, 3.229, 5.414], ["Al", 5.292, 0.227, 5.635], ["Al", 7.637, 2.364, 5.949], ["Al", 2.297, 0.752, 6.061], ["Al", 4.639, 2.902, 6.379], ["Cu", 8.484, 4.692, 6.595], ["Cu", 6.134, 1.366, 7.765], ["Al", 2.288, 3.148, 7.982], ["Al", 3.787, 0.501, 8.307], ["Al", 6.971, 3.691, 8.376], ["Al", 0.797, 1.01, 8.721], ["Cu", 4.625, 2.838, 8.936], ["Cu", 3.136, 4.282, 10.143], ["Al", 6.107, 1.293, 10.296], ["Al", 0.789, 3.412, 10.575], ["Al", 3.151, 1.806, 10.75], ["Al", 5.452, 4.012, 11.099], ["Cu", 0.774, 0.925, 11.29], ["Cu", 6.932, 2.472, 12.315], ["Al", 3.166, 4.263, 12.728], ["Al", 7.749, 4.737, 13.017], ["Al", 4.608, 1.685, 13.066], ["Al", 1.679, 2.083, 13.266], ["Cu", 5.42, 4.044, 13.773], ["Mg", 6.978, 2.325, 14.747], ["Al", 3.114, 0.67, 15.243], ["Al", 1.718, 3.383, 15.624], ["Al", 6.053, 0.024, 15.892], ["Al", 4.593, 2.82, 16.013], ["Cu", 0.779, 1.03, 16.212], ["Cu", 3.143, 4.364, 17.383], ["Al", 6.963, 2.523, 17.614], ["Al", 4.583, 0.427, 18.038], ["Al", 2.277, 2.03, 18.053], ["Al", 8.489, 4.678, 18.367], ["Cu", 4.629, 2.887, 18.575], ["Cu", 6.141, 1.423, 19.756], ["Al", 3.15, 4.427, 19.966], ["Al", 0.8, 2.281, 20.282], ["Al", 6.134, 3.89, 20.4], ["Al", 3.796, 1.749, 20.715], ["Cu", 8.487, 4.754, 20.918], ["Cu", 2.298, 3.283, 22.089], ["Al", 6.145, 1.489, 22.309], ["Al", 4.644, 4.148, 22.633], ["Al", 1.456, 0.956, 22.737], ["Al", 7.64, 3.62, 23.056], ["Cu", 3.799, 1.823, 23.275]], "upper_crystal": {"fills_the_heights_above_A": 23.855, "vectors_A": [[-0.8445, -4.8015, 0.0], [7.6847, 0.0, 0.0], [3.8423, 1.8753, 2.3425]], "atoms_A": [["Cu", -0.047, -0.057, 20.926], ["Cu", 1.452, -1.52, 22.098], ["Al", -3.886, -0.658, 22.631], ["Al", 1.449, 0.955, 22.735], ["Al", -1.542, 1.486, 22.31], ["Al", -0.894, -1.189, 23.056]]}}, "notes_on_the_results": {"doubts": ["Its disturbed atoms lie in separate layers, or spread over more than 9 Å, so it may include a fault beside the named boundary, and its values are those of the whole.", "The dilute search set a lower form aside, since the host changed in it or the guest left."]}, "run_times": ["r²SCAN relaxation between two leads, in our DFT code (84 atoms): 11 s on one H200.", "r²SCAN relaxation of a bicrystal and its third vector, in our DFT code, 2 runs (144 atoms): 108 to 170 s each on 32 vCPUs (AMD EPYC 9755, Intel Xeon).", "r²SCAN relaxation between two leads, in our DFT code, 2 runs (84 to 168 atoms): 38 to 86 s each on 32 vCPUs (AMD EPYC).", "r²SCAN transmission in our DFT code, 3 runs (120 to 240 atoms): 1,405 to 3,391 s each on 32 vCPUs (AMD EPYC, Intel Xeon).", "PBEsol transmission in our DFT code, 3 runs (120 to 240 atoms): 727 to 5,016 s each on 32 vCPUs (AMD EPYC, Intel Xeon).", "LAK transmission in our DFT code, 3 runs (120 to 240 atoms): 1,351 to 7,822 s each on 32 vCPUs (AMD EPYC, Intel Xeon).", "r²SCAN relaxation of a bicrystal and its third vector, in our DFT code, 2 runs (72 atoms): 87 to 115 s each on 16 vCPUs (Intel Xeon)."]}